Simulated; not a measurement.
{"formula": "K2Si4O9", "space_group": "P6_3/m", "property": "the cohesive energy", "method": {"name": "diffusion Monte Carlo on cohesion, starting from the crystal as relaxed in r²SCAN", "program": "QMCPACK 4.4.0; Quantum ESPRESSO 7.5", "as_run": ["QMCPACK calculated the energy by diffusion Monte Carlo, with the nodes of LDA's orbitals, for the structure that r²SCAN relaxed, and moved no atom."], "by_quantity": ["cohesive energy: diffusion Monte Carlo"], "in_general": "Fixed-node diffusion Monte Carlo on LDA's orbitals with ccECP pseudopotentials, extrapolated from two supercells and two time steps, without vibrations or spin–orbit coupling. In our tests this set-up missed twelve simple crystals' measurements without zero-point energy (Goldzak et al., 2022) by 0.05 eV per atom on average and 0.12 at most. r²SCAN's average was 0.06. This set-up missed some compounds of Ti or later groups' metals by up to 0.8. Quantum ESPRESSO gives the crystal's orbitals and size corrections, and QMCPACK its energy. The free atoms are QMCPACK's on PySCF's orbitals, or PySCF's alone for H, Li, Be, Na and Mg. Our own scripts extrapolate the energies.", "caveats": ["The error is that of the walks' statistics and of the extrapolation from two supercells to an endless crystal, with an allowance for the fixed nodes and the pseudopotentials. That allowance, 0.06 eV per atom, mostly cancels between two forms of one formula. But a run scatters by about 0.02, or about its statistical error where that is larger, and such scatter doesn't cancel."]}, "notes": ["QMCPACK calculated the energy by diffusion Monte Carlo, with the nodes of LDA's orbitals, for the structure that r²SCAN relaxed, and moved no atom.", "The error is that of the walks' statistics and of the extrapolation from two supercells to an endless crystal, with an allowance for the fixed nodes and the pseudopotentials. That allowance, 0.06 eV per atom, mostly cancels between two forms of one formula. But a run scatters by about 0.02, or about its statistical error where that is larger, and such scatter doesn't cancel. The statistical error is a chosen aim, which longer walks would lower."], "structure": {"cell": {"a": 6.615, "c": 9.532}, "sites": [["K", "4f", "1/3", "2/3", 0.0569], ["Si", "2b", 0, 0, 0], ["Si", "6h", 0.3652, 0.1307, 0.25], ["O", "6h", 0.4907, 0.4173, 0.25], ["O", "12i", 0.0212, 0.7896, 0.6061]], "relaxed_in": "r²SCAN", "starting_structure": "a measured one from the Crystallography Open Database"}, "values": {"cohesive_energy_by_diffusion_Monte_Carlo_in_eV_per_atom": 5.93, "correction_by_diffusion_Monte_Carlo_to_the_cohesive_energy_in_eV_per_atom": 0.01}, "notes_on_the_results": {"notes": ["Cohesive energy by diffusion Monte Carlo: 5.93 ± 0.07 eV per atom, from free atoms with the same pseudopotentials, without zero-point motion.", "r²SCAN itself gives 5.92 eV per atom, so the correction by diffusion Monte Carlo is 0.01 ± 0.07.", "The walks were in supercells of 30 and 90 atoms at a time step of 0.025 Ha⁻¹, and in the smaller at 0.05 too. Their cohesive energies were first corrected in LDA, by −0.002 and +0.000 eV per atom for their k-points, and by −0.237 and −0.079 for their size, after Kwee, Zhang and Krakauer (2008). The extrapolation to an endless crystal then changes the larger's by +0.013, and that to no time step by −0.054. The walks' statistics alone give an error of 0.022."], "on_the_method": {"uncertainty_of_the_calculation": {"cohesive energy": "0.07 eV per atom"}}}, "run_times": {"this_calculation": ["Quantum ESPRESSO, LDA ground states without and with the KZK finite-size correction (30 atoms, 32 k-points, 420 Ry cutoff): 9.3 min on 32 vCPUs (AMD EPYC)."]}}